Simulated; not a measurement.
{"formula": "Ca6Pt3Ag", "space_group": "P2_1/m", "property": "plasma frequency and Fermi velocity", "method": {"name": "r²SCAN", "program": "The DFT code and BoltzTraP2 26.3.1", "known_error": "In our tests on 28 metals, its plasma frequencies missed the measured ones by 13% in the median and were mostly too high, most of all in the magnets Fe and FeSn, at 1.7 and 2.6 times the measured."}, "notes": ["BoltzTraP2 interpolated the bands from 2128 irreducible k-points. The sums over the Fermi surface are at 300 K, without spin–orbit coupling. The plasma frequency is Drude's, unscreened. All electrons are taken to have one mean free path λ, which isn't calculated. Correlations that make electrons heavier are left out."], "values": {"plasma_frequency_eV": 2.12, "rms_fermi_velocity_1e5_m_per_s": 3.15, "resistivity_times_mean_free_path_1e-16_ohm_m2": 37.4, "lowest_plasma_frequency_eV": 1.73, "highest_plasma_frequency_eV": 2.34, "resistivity_times_mean_free_path_along_best_axis_1e-16_ohm_m2": 30.7, "resistivity_times_mean_free_path_along_worst_axis_1e-16_ohm_m2": 51.2}, "structure": {"cell": {"a": 10.565, "b": 4.364, "c": 12.549, "beta": 110.74}, "sites": [["Ca", "2e", 0.0265, 0.25, 0.3939], ["Ca", "2e", 0.0795, 0.25, 0.9156], ["Ca", "2e", 0.3853, 0.25, 0.5703], ["Ca", "2e", 0.6592, 0.25, 0.9059], ["Ca", "2e", 0.6602, 0.25, 0.1949], ["Ca", "2e", 0.7664, 0.25, 0.6776], ["Pt", "2e", 0.1259, 0.25, 0.1697], ["Pt", "2e", 0.4039, 0.25, 0.9689], ["Pt", "2e", 0.7987, 0.25, 0.4629], ["Ag", "2e", 0.412, 0.25, 0.2887]], "relaxed_in": "r²SCAN", "starting_structure": "a calculated one from the Alexandria database"}, "ground_state": {"method": "r²SCAN", "program": "dft", "energy_above_hull_meV_per_atom": 86, "magnetic_order": "none"}, "notes_on_the_results": {"notes": ["The plasma frequency is 2.34 eV at 13° from a, 2.24 along b and 1.73 at 13° from the normal to the ab plane, with a root mean square of 2.12. On their own k-mesh, these sums have 0.47 states per eV and atom at the Fermi level.", "The resistivity times λ is 30.7 × 10⁻¹⁶ Ω m² at 11° from a, 35.5 along b and 51.2 at 11° from the normal to the ab plane, with a harmonic mean of 37.4."]}, "run_times": {"this_property": ["r²SCAN single point with band energies, 11 runs (20 atoms, 90 k-points): from 38 s (bands at 46 k-points) to 2.8 min (bands at 709 k-points) on 16 vCPUs (Intel Xeon), summing to 18 min.", "BoltzTraP2, band interpolation and Boltzmann transport, 5 runs (20 atoms, 8 bands): from 2 s (46 irreducible k-points) to 32 s (2,128 irreducible k-points) on 4 vCPUs (AMD EPYC), summing to 45 s.", "Together these used 4.8 vCPU-hours."]}}